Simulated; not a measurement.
{"formula": "Sc10Sn3Sb3", "space_group": "P-62m", "property": "Mössbauer parameters", "of": {"nucleus": "119Sn"}, "method": {"name": "r²SCAN", "program": "dft", "known_error": "In our tests its isomer shifts missed 27 measured ones by 0.12 mm/s on average, and its splittings were typically a quarter off, and too large for tin(II)."}, "notes": ["The parameters are for atoms at rest. Velocities are for the γ ray of 23.87 keV. The splitting has the sign of eQVzz, for the excited level's tabulated quadrupole moment Q of −132 mb (Stone, IAEA, INDC(NDS)-0833, 2021).", "The hyperfine field rests on the calculated magnetic order, leaves out its orbital and dipolar parts, and isn't given as a value. At Sb in Pd₂MnSb it was 15% too large (Phys. Rev. C 13, OSTI 7362589).", "The isomer shift is against CaSnO₃ or SnO₂, from the density at the nucleus by a straight line that is fitted to the measured shifts of 27 sites. How well it ranks similar crystals hasn't been tested.", "Spin–orbit coupling is left out, which can move the gradients at and beside Sn and Sb. In our tests it moved some heavy elements' by next to nothing, and Bi's in Bi₂Se₃ by over half.", "The gradients are those of the magnetic state, whose order, uneven filling of the orbitals or slight distortion can give a site a gradient or an asymmetry that the structure's symmetry forbids."], "caution": "The crystal's structure or ground state is in some doubt; see the notes after the results.", "structure": {"cell": {"a": 8.441, "c": 5.992}, "sites": [["Sc", "3f", 0.2404, 0, 0], ["Sc", "3g", 0.759, 0, 0.5], ["Sc", "4h", "1/3", "2/3", 0.25], ["Sn", "3f", 0.6097, 0, 0], ["Sb", "3g", 0.3898, 0, 0.5]], "relaxed_in": "r²SCAN", "starting_structure": "a calculated one from the Alexandria database"}, "values": {"sites": {"Sn": {"isomer_shift_mm_per_s": 1.78, "quadrupole_splitting_mm_per_s": -0.94, "Vzz_1e21_V_per_m2": 11.1, "asymmetry": 0.31, "Vzz_axis": "along c", "contact_hyperfine_field_T": null}}}, "ground_state": {"method": "r²SCAN", "program": "dft", "energy_above_hull_meV_per_atom": 2, "magnetic_order": "antiferromagnetic"}, "notes_on_the_results": {"notes": ["At Sn the calculation gives a contact hyperfine field of zero.", "By Löwdin's projections, Sn's valence shell holds 1.43 s and 3.52 p electrons, of which the p orbital along the axis of Vzz holds 1.10 electrons, and the two across it 1.21 each on average. These counts move charge from anions to cations, so they compare only between sites with like neighbours, and to about 0.03 electron. In our tests an imbalance of under 0.2 electron followed the gradient poorly. In a few test crystals an s electron was worth about +3.6 mm/s of shift, and a p electron −0.4.", "The remaining notes are on the crystal's structure and ground state.", "DFT often gives a metal weak moments that the real one lacks, so this one's may not be real."]}, "run_times": {"this_property": ["r²SCAN single point with electric field gradients, 2 runs (16 atoms, spin-polarised): 85 s (324 k-points) and 1.9 min (704 k-points) on 16 vCPUs (AMD EPYC).", "r²SCAN single point (16 atoms, 324 k-points, spin-polarised): 88 s on 16 vCPUs (AMD EPYC).", "Together these used 77 vCPU-minutes."]}}